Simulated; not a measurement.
{"series": "Permittivity and gap: Ruddlesden–Popper Sr₃Ti₂O₇ with 4 M for Sr in 2 formula units, in the lowest arrangement found, stress-free", "what_changes": "M", "about": "These values are gathered from the members' own records, and the series may have further members that aren't given here. A pair of members is compared in the methods that have both. The methods disagree on it if two put it in opposite orders, each by more than any stated margin, and it's otherwise too close to tell if one is within that margin. Signs are counted likewise. A percentage is null where the mean size is within the margin. Agreement between methods doesn't show that they're right.", "quantities": [{"quantity": "1000 over the mean static permittivity", "methods_and_checks": ["DFT in VASP at 0 K, in small ordered cells, from structures that the learned potential PET-MAD proposed. Each functional has its own relaxations. A ferroelectric cell's permittivity is that of one frozen domain. So a dopant or strain that makes it more polar can lower it here, and yet raise it at room temperature, by bringing the Curie point nearer. No such permittivity has a check against measurements. Of the checks against measurements that bear on such cells, r²SCAN+rVV10 passed 2 and missed 3, as the members' records say. It missed the check of changes with doping and alloying. A doped cell is one arrangement in one shape of cell, either of which can decide the sign of a change."], "members": [{"member": "Ba", "note": "As the cell repeats, its remaining Sr atoms form endless sheets of sites under 4 Å apart. By formal charges, its ions' shifts give a polarisation in µC/cm² of 8.8 in r²SCAN+rVV10, 9.5 in PBEsol and 0 in the LDA. Its own record lists a doubt.", "r²SCAN+rVV10": 8.5, "PBEsol": 8.1, "LDA": 1.4}, {"member": "Ca", "note": "As the cell repeats, its remaining Sr atoms form endless sheets of sites under 4 Å apart. By formal charges, its ions' shifts give a polarisation in µC/cm² of 8.4 in r²SCAN+rVV10, 15.6 in PBEsol and 14.3 in the LDA. Its own record lists a doubt.", "r²SCAN+rVV10": 9.7, "PBEsol": 15.6, "LDA": 17.6}, {"member": "Pb", "note": "As the cell repeats, its remaining Sr atoms form endless sheets of sites under 4 Å apart. Its own record lists a doubt.", "r²SCAN+rVV10": 17.9, "PBEsol": 14.0, "LDA": 13.6}], "agreement": {"margin": 0.4, "all methods": {"on_each_member's_sign": {"agree": 3, "disagree": 0}, "on_each_pair's_order": {"agree": 2, "disagree": 1}}, "PBEsol against r²SCAN+rVV10": {"on_each_member's_sign": {"agree": 3, "disagree": 0}, "on_each_pair's_order": {"agree": 2, "disagree": 1}, "mean_difference": 0.533, "mean_absolute_difference_as_percent_of_the_mean_size": 28.3, "mean_absolute_difference_in_changes_between_members_as_percent_of_their_mean_size": 104.3}, "LDA against r²SCAN+rVV10": {"on_each_member's_sign": {"agree": 3, "disagree": 0}, "on_each_pair's_order": {"agree": 2, "disagree": 1}, "mean_difference": -1.17, "mean_absolute_difference_as_percent_of_the_mean_size": 53.5, "mean_absolute_difference_in_changes_between_members_as_percent_of_their_mean_size": 159.6}}}, {"quantity": "the permittivity between fields of ±1 MV/cm along the most polarisable axis", "methods_and_checks": ["DFT in VASP at 0 K, in small ordered cells, from structures that the learned potential PET-MAD proposed. Each functional has its own relaxations. Of the checks against measurements that bear on such cells, r²SCAN+rVV10 passed none and missed 1, as the members' records say. A doped cell is one arrangement in one shape of cell, either of which can decide the sign of a change."], "members": [{"member": "Ba", "note": "As the cell repeats, its remaining Sr atoms form endless sheets of sites under 4 Å apart. The field switches it in r²SCAN+rVV10 and PBEsol. Its own record lists a doubt.", "r²SCAN+rVV10": 198.0, "PBEsol": 209.0, "LDA": 171.0}, {"member": "Ca", "note": "As the cell repeats, its remaining Sr atoms form endless sheets of sites under 4 Å apart. The field switches it in r²SCAN+rVV10. Its own record lists a doubt.", "r²SCAN+rVV10": 179.0, "PBEsol": 96.0, "LDA": 75.9}, {"member": "Pb", "note": "As the cell repeats, its remaining Sr atoms form endless sheets of sites under 4 Å apart. Its own record lists a doubt.", "r²SCAN+rVV10": 69.0, "PBEsol": 97.2, "LDA": 99.7}], "agreement": {"margin": 5.1, "all methods": {"on_each_member's_sign": {"agree": 3, "disagree": 0}, "on_each_pair's_order": {"agree": 2, "disagree": 1}}, "PBEsol against r²SCAN+rVV10": {"on_each_member's_sign": {"agree": 3, "disagree": 0}, "on_each_pair's_order": {"agree": 2, "disagree": 0, "too_close_to_tell": 1}, "mean_difference": -14.6, "mean_absolute_difference_as_percent_of_the_mean_size": 27.4, "mean_absolute_difference_in_changes_between_members_as_percent_of_their_mean_size": 86.2}, "LDA against r²SCAN+rVV10": {"on_each_member's_sign": {"agree": 3, "disagree": 0}, "on_each_pair's_order": {"agree": 2, "disagree": 1}, "mean_difference": -33.1, "mean_absolute_difference_as_percent_of_the_mean_size": 36.1, "mean_absolute_difference_in_changes_between_members_as_percent_of_their_mean_size": 103.7}}}, {"quantity": "the gap, in eV", "methods_and_checks": ["DFT in VASP at 0 K, in small ordered cells, from structures that the learned potential PET-MAD proposed. Each functional has its own relaxations, but for the hybrids and any G₀W₀, which are on the r²SCAN+rVV10 structures. Of the checks against measurements that bear on such cells, HSE06 passed 1 and missed none, as the members' records say. A doped cell is one arrangement in one shape of cell, either of which can decide the sign of a change."], "members": [{"member": "Ba", "note": "As the cell repeats, its remaining Sr atoms form endless sheets of sites under 4 Å apart. Its own record lists a doubt.", "r²SCAN+rVV10": 2.5, "PBEsol": 2.09, "LDA": 1.94, "HSE06": 3.63, "dielectric-dependent hybrid": 3.74}, {"member": "Ca", "note": "As the cell repeats, its remaining Sr atoms form endless sheets of sites under 4 Å apart. Its own record lists a doubt.", "r²SCAN+rVV10": 2.55, "PBEsol": 2.21, "LDA": 2.18, "HSE06": 3.7, "dielectric-dependent hybrid": 3.82}, {"member": "Pb", "note": "As the cell repeats, its remaining Sr atoms form endless sheets of sites under 4 Å apart. Its own record lists a doubt.", "r²SCAN+rVV10": 2.6, "PBEsol": 2.22, "LDA": 2.12, "HSE06": 3.61, "dielectric-dependent hybrid": 3.49}], "agreement": {"margin": 0.02, "all methods": {"on_each_member's_sign": {"agree": 3, "disagree": 0}, "on_each_pair's_order": {"agree": 1, "disagree": 2}}, "PBEsol against r²SCAN+rVV10": {"on_each_member's_sign": {"agree": 3, "disagree": 0}, "on_each_pair's_order": {"agree": 2, "disagree": 0, "too_close_to_tell": 1}, "mean_difference": -0.377, "mean_absolute_difference_as_percent_of_the_mean_size": 14.8, "mean_absolute_difference_in_changes_between_members_as_percent_of_their_mean_size": 70.0}, "LDA against r²SCAN+rVV10": {"on_each_member's_sign": {"agree": 3, "disagree": 0}, "on_each_pair's_order": {"agree": 2, "disagree": 1}, "mean_difference": -0.47, "mean_absolute_difference_as_percent_of_the_mean_size": 18.4, "mean_absolute_difference_in_changes_between_members_as_percent_of_their_mean_size": 190.0}, "HSE06 against r²SCAN+rVV10": {"on_each_member's_sign": {"agree": 3, "disagree": 0}, "on_each_pair's_order": {"agree": 1, "disagree": 1, "too_close_to_tell": 1}, "mean_difference": 1.1, "mean_absolute_difference_as_percent_of_the_mean_size": 43.0, "mean_absolute_difference_in_changes_between_members_as_percent_of_their_mean_size": 140.0}, "dielectric-dependent hybrid against r²SCAN+rVV10": {"on_each_member's_sign": {"agree": 3, "disagree": 0}, "on_each_pair's_order": {"agree": 1, "disagree": 2}, "mean_difference": 1.13, "mean_absolute_difference_as_percent_of_the_mean_size": 44.4, "mean_absolute_difference_in_changes_between_members_as_percent_of_their_mean_size": 380.0}}}]}